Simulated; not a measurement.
{"step": "MoOCl* → MoCl* + O*", "face": "tetragonal MoSi₂(112)", "about": "Part of a network of reactions for the thermal atomic layer deposition of MoSi2 on itself. The slab was cut from the crystal at rev-vdW-DF2's lattice (a = 3.215, c = 7.867 Å), and is 8.3 Å thick, with its lowest 57% of atoms held and Si outermost. In rev-vdW-DF2 it had the lowest surface energy of 19 endings of 9 low-index faces that aren't polar, each in its smallest cell, at chemical potentials midway between those of the film's equilibria with its two neighbouring solids. In rev-vdW-DF2's tests of this slab with Cl, CO and an adatom, a finer k-mesh than the energies' moved an energy of adsorption by up to 0.02 eV (1.8%), a wider cell (where the site was the same) by 0.03 eV (2.3%), and more held layers by 0.09 eV (7.4%), where the percentages are of those energies' mean size. Its outer atoms shift off their symmetric places, in patterns that lie within 0.02 eV a cell of one another. The film is taken to be this form of the crystal, though it may grow in another, or be amorphous.", "method": "Plane-wave PAW DFT in our DFT code. rev-vdW-DF2 made the structures and vibrations, from starts that learned potentials proposed, and r²SCAN+rVV10, optB88-vdW and RPBE are single points on those structures. optB88-vdW is close kin to rev-vdW-DF2, so their agreement shows little, and RPBE has no dispersion, so it binds large fragments too weakly. A star marks what is adsorbed. Each fragment is alone in its cell on a clean face, where a film that grows is crowded and rough. Energies are electronic, with no zero-point energy unless they say so. The slab is Mo24Si60, with its lowest 48 atoms held, in a cell of 1.24 nm² by 25 Å, with a dipole correction. Its k-mesh is 2×2 shifted for structures and 3×3 for energies, which are extrapolated from a Gaussian smearing of 0.2 eV. Each energy had a search for lower electronic states. rev-vdW-DF2's also tested for a magnet, and the other methods have spin only where it found one. Wavenumbers are with the slab held still, so by the reduced mass the stretch of a bond to one of its atoms is too low, by up to about half where that atom is much the lighter. Reactants and products are each at their lowest found, and apart, from runs that aren't among those timed here. Atoms count as bonded within 1.22 times the sum of their covalent radii plus 0.1 Å, and hollows of different stacking aren't told apart.", "search": "The learned potential PET-MAD began 18 scans and 40 guesses with the bonds half made, and refined the lowest, which it also tried at 24 other places. Another learned potential climbed from 32 copies of the lowest tops. DFT tried 3 of the lowest paths, and a lower one may exist. Moves between sites and conformers are taken to be faster than the step. One calculator jumped between all these structures, which is the likely cause of any warning on its trajectory's energy.", "known_errors": ["Against 15 barriers of small molecules on Ru, Rh, Ir and NiAl, derived from measurements (three are those of functionals that match molecular beams, one of them RPBE), the mean absolute error was 0.41 eV (46% of the mean size) in rev-vdW-DF2, 0.50 (55%) in r²SCAN+rVV10, 0.35 (39%) in optB88-vdW and 0.16 (18%) in RPBE. On average rev-vdW-DF2 put the 7 from the gas 0.56 eV (77%) too low, the 5 splittings on the surface 0.29 eV (31%) too low and the 3 recombinations 0.28 eV (22%) too high. In rev-vdW-DF2, 29 differences between them of over 0.2 eV (0.87 on average) were 58% off, and 86% had the right sign. So rev-vdW-DF2 missed our pass mark (0.2 eV and 25%, with differences under 50% off and 85% right in sign). RPBE met it. Trends between faces are barely tested. No measured case had a halogen, a precursor or a large ligand, or was on Mo or a silicide.", "In all 26 whole reactions that were checked against tabulated enthalpies (of metal halides, carbonyls and RuO₄), all four methods put the way from the gaseous precursor to the film too far uphill, by a mean 1.6 to 1.9 eV a molecule (47% to 57% of the mean size). Their spread doesn't show this error, and how it's shared among the steps is unknown.", "A random 162 steps were searched again on PET-MAD alone, about three times as hard and from another seed. In rev-vdW-DF2 its top was over 0.1 eV lower (about 14% of a typical barrier) in 24, and that much higher in 11. Only 10 of the lower ones were converged saddles that lead to the products, and those were at most 0.5 eV lower.", "As a test of the program alone, VASP made r²SCAN+rVV10 single points on the same structures for 1099 steps of smaller fragments without spin. Its barriers differed from our DFT code's by a mean 0.004 eV (0.6% of their mean size), and by at most 0.03."], "outcome": "The top is a saddle that was converged on DFT's forces, with a negative curvature along its mode. DFT relaxations from its two sides gave the structures before and after it. Those could stop at 0.05 eV/Å, so either may be a shelf and no true minimum.", "top_above_the_reactants_eV": {"rev-vdW-DF2": 1.03, "r²SCAN+rVV10": 1.19, "optB88-vdW": 1.0, "RPBE": 1.14, "range": "0.19 eV, 17% of their mean size (0.19 eV without RPBE)"}, "reaction_energy_eV": {"rev-vdW-DF2": -0.06, "r²SCAN+rVV10": 0.0, "optB88-vdW": -0.08, "RPBE": -0.03, "range": "0.08 eV, of values near zero (0.08 eV without RPBE)", "signs": "too near zero to tell"}, "rates": {"about": "By transition-state theory, at kT/h over the highest in free energy of the top and the two sides, with no tunnelling, diffusion or count of equivalent paths. Where two fragments meet, a constant is per site, and is to be multiplied by both coverages. The adsorbate's atoms vibrate harmonically on a rigid slab, with imaginary modes and those under 50 cm⁻¹ raised to that, which understates the entropy of what is loosely bound.", "°C": [200, 300, 400], "forward": {"rev-vdW-DF2_zero_point_change_to_the_top_eV": -0.03, "rev-vdW-DF2_prefactor_over_the_top_at_300_°C_per_s": "7.9e+12", "log10_rate_constant_per_s": {"rev-vdW-DF2": [2.2, 4.1, 5.4], "r²SCAN+rVV10": [0.4, 2.6, 4.2], "optB88-vdW": [2.5, 4.3, 5.6], "RPBE": [0.9, 3.1, 4.5], "range": [2.1, 1.7, 1.4], "range_without_RPBE": [2.1, 1.7, 1.4]}}, "backward": {"rev-vdW-DF2_zero_point_change_to_the_top_eV": -0.02, "rev-vdW-DF2_prefactor_over_the_top_at_300_°C_per_s": "7.1e+12", "log10_rate_constant_per_s": {"rev-vdW-DF2": [1.5, 3.5, 4.9], "r²SCAN+rVV10": [0.3, 2.6, 4.1], "optB88-vdW": [1.6, 3.6, 5.0], "RPBE": [0.6, 2.7, 4.3], "range": [1.3, 1.0, 0.9], "range_without_RPBE": [1.3, 1.0, 0.9]}}}, "in_rev-vdW-DF2": {"apart": {"MoOCl*": "Mo to 2 Mo and 5 Si; O to 1 Si", "MoCl*": "Mo to 2 Mo and 5 Si", "O*": "O to 1 Mo and 2 Si"}, "along_the_path": {"before": {"eV_against_the_top_on_the_structures_mesh": -0.16, "parting_Mo1–O3_Å": 2.05, "bonded": "Mo to 2 Mo and 5 Si; O to 1 Mo and 1 Si"}, "top": {"eV_against_the_top_on_the_structures_mesh": 0.0, "parting_Mo1–O3_Å": 2.26, "bonded": "Mo to 2 Mo and 5 Si; O to 1 Mo and 2 Si"}, "after": {"eV_against_the_top_on_the_structures_mesh": -0.62, "parting_Mo1–O3_Å": 3.07, "bonded": "Mo to 2 Mo and 5 Si; O to 1 Mo and 2 Si"}}, "at_the_top": {"bonds_to_the_slab_Å": {"Mo1–Si(s)": [2.49, 2.52, 2.58, 2.61, 2.78], "Mo1–Mo(s)": [3.0, 3.32], "O3–Si(s)": [1.72, 2.24], "O3–Mo(s)": [2.19]}, "own_bonds_Å": {"Mo1–Cl2": 2.3, "Mo1–O3": 2.26}, "bader_charge_e": -1.22, "bader_charges_e": {"Mo1": 0.7, "Cl2": -0.52, "O3": -1.41}, "work_function_eV": {"clean": 4.58, "with_it": 4.99}, "d_band_centre_of_the_bonded_atoms_when_clean_eV": -0.28, "largest_move_of_a_slab_atom_Å": 0.39, "wavenumbers_cm-1": "103i 48 59 154 166 183 364 372 548", "structure_Å": "Mo1 0.00 0.00 0.76; Cl2 -0.18 -0.09 3.05; O3 2.09 0.81 0.50; Si(s) -0.16 0.13 -1.81; Mo(s) -0.95 2.53 -1.17; Mo(s) 2.23 -0.64 -1.13; Si(s) 1.40 2.08 -0.43; Si(s) -1.71 -1.54 -0.47; Si(s) -2.29 0.81 0.10; Si(s) 0.65 -2.31 0.10; Si(s) 4.29 0.74 0.09"}}, "run_times": ["a search for a fragment's poses with the learned potential PET-MAD (87 atoms): 433 s on 16 vCPUs (AMD EPYC).", "a search for a step's saddles with the learned potential PET-MAD (87 atoms): 904 s on 16 vCPUs (AMD EPYC).", "rev-vdW-DF2 search for a saddle and its ends in our DFT code, with the learned potential PET-MAD choosing the steps, 2 runs (87 atoms): 646 to 663 s each on 16 vCPUs (AMD EPYC).", "rev-vdW-DF2 relaxation of a slab in our DFT code (84 atoms): 23 s on 16 vCPUs (AMD EPYC).", "rev-vdW-DF2 single point on a slab in our DFT code, with a search for lower electronic states, 3 runs (84 to 87 atoms): 16 to 326 s each on 16 vCPUs (AMD EPYC).", "r²SCAN+rVV10 single point on a slab in our DFT code, with a search for lower electronic states, 2 runs (84 to 87 atoms): 92 to 173 s each on 16 vCPUs (AMD EPYC).", "optB88-vdW single point on a slab in our DFT code, with a search for lower electronic states, 2 runs (84 to 87 atoms): 29 to 46 s each on 16 vCPUs (AMD EPYC).", "RPBE single point on a slab in our DFT code, with a search for lower electronic states, 2 runs (84 to 87 atoms): 39 to 41 s each on 16 vCPUs (AMD EPYC).", "searches for saddles and their ends with a learned potential, and not DFT (87 atoms): 26 s on one shared H100.", "rev-vdW-DF2 force constants of an adsorbate by finite differences in our DFT code (87 atoms): 274 s on 16 vCPUs (AMD EPYC)."]}